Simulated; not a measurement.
{"formula": "Ti6RhAl2", "space_group": "P-62m", "property": "orbital make-up of the electronic states", "method": {"name": "r²SCAN, with Löwdin's projections of the states", "program": "our DFT code", "known_error": "In our tests on 61 crystals, our DFT code and VASP agreed within 0.05 eV on a centre and 1 point on a share nine times in ten, but another choice of orbitals often changes a share by 10 to 60% of itself, and typically moves a centre by 0.1 eV, or by 0.3 for an early metal's d and 0.7 for a metal's p."}, "notes": ["Our DFT code projects the states on free atoms' orbitals, made orthogonal by Löwdin's method, and our own script averages over energy, so counts and shares are approximate.", "A shell's centre is the mean energy of the middle 80% of its filled states, over all its element's atoms, and its marks are the means around their 10% and 90% points. Its count includes its share of the bonds, so a formally empty shell has one too.", "Energies are from the Fermi level, and states are counted down to −12 eV, or −17 for Ti 3d and Al 3p. A shell may have gaps between its marks, so its centre is a mean and needn't be a level. Weight in a distant band can pull a mark far out, and the centre too.", "Densities of states are of both spins, and are converged to about 5%, except beside narrow peaks and in dips. Those at the Fermi level are averaged over about 0.1 eV, so beside a steep edge they take in its tail.", "The rest of the states lies in shells that aren't named, such as most elements' outer s, or in no orbital, as between the atoms. Most metals' empty p shells aren't projected on, so their neighbours' counts and shares take in part of that weight."], "caution": "The crystal's structure or ground state is in some doubt; see the notes after the results.", "structure": {"cell": {"a": 7.539, "c": 3.047}, "sites": [["Ti", "3f", 0.3955, 0, 0], ["Ti", "3g", 0.7321, 0, 0.5], ["Rh", "1a", 0, 0, 0], ["Al", "2d", "1/3", "2/3", 0.5]], "relaxed_in": "r²SCAN", "starting_structure": "a calculated one from the Alexandria database"}, "values": {"filled_shells": {"Ti 3d": {"electrons_per_atom": 2.9, "centre_eV": -1.3, "lower_mark_eV": -3.7, "upper_mark_eV": -0.2}, "Rh 4d": {"electrons_per_atom": 8.3, "centre_eV": -3.49, "lower_mark_eV": -4.3, "upper_mark_eV": -2.2}, "Al 3p": {"electrons_per_atom": 2.6, "centre_eV": -2.33, "lower_mark_eV": -5.0, "upper_mark_eV": -0.7}}, "states_at_the_fermi_level_per_eV_per_atom": 0.9, "mean_states_per_eV_per_atom_in_ranges_from_the_fermi_level": {"−1.5 to 0 eV": 1.14, "−0.3 to 0 eV": 1.0, "0 to 0.3 eV": 0.64, "0 to 1.5 eV": 0.97}, "shares_at_the_fermi_level_percent": {"Ti 3d": 78, "Al 3p": 6, "Rh 4d": 3, "the rest": 13}, "states_at_the_fermi_level_per_eV_per_atom_of_its_element": {"Ti 3d": 1.05, "Rh 4d": 0.23, "Al 3p": 0.25}}, "ground_state": {"method": "r²SCAN", "program": "our DFT code", "energy_above_hull_meV_per_atom": 67, "magnetic_order": "antiferromagnetic"}, "notes_on_the_results": {"notes": ["Within 1.5 eV of the Fermi level the density of states, per eV and atom and averaged over about 0.1 eV, is highest (1.65) at the upper end of that range. Within 1.5 eV of the Fermi level it is lowest (0.54) at +0.25 eV.", "The remaining notes are on the crystal's structure and ground state.", "Only some starts reach its moments, and DFT often gives such a metal moments that the real one lacks, so this one's may not be real.", "In its magnetic order, a distortion shifts atoms by up to 0.01 Å, which is averaged out in the structure that is given."]}, "run_times": {"this_property": ["Our DFT code, r²SCAN single point with density of states (18 atoms, 6×6×6 k-mesh, 1,100-point k-mesh for the density of states, spin-polarised): 4.0 min on 16 vCPUs (AMD EPYC)."]}}